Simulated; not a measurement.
{"formula": "Ba4Sb6O19", "space_group": "I23", "property": "point defect", "of": {"defect": "Ba vacancy"}, "method": {"name": "r²SCAN supercell at one k-point, searched from several starting structures in PBEsol, corrected for its size, and set against HSE06's band edges", "program": "VASP 6.6.1, with our DFT code for the band edges and the permittivity, and pydefect 0.10.1 for the correction", "known_error": "This sort of defect wasn't checked systematically, but donors' levels deeper than 0.1 eV were 0.4 eV from measured ones on average, and anion vacancies' 0.6 eV; formation energies were 0.5 eV off for Schottky and Frenkel pairs, nearly all in halides, and a like calculation of neutral oxygen vacancies was 0.8 eV off."}, "notes": ["The band edges are HSE06's, by our DFT code, 2.8 eV apart. Aligned by the mean electrostatic potential, HSE06's valence-band top lies 0.72 eV below r²SCAN's, and its conduction-band bottom 0.32 eV above r²SCAN's, whose gap is 1.74 eV with the supercell's settings. These values leave out spin–orbit coupling, which narrows the ground state's gap by 0.03 eV. Unless it is said below, a deep level stays put while those edges move, so its depth changes by that edge's shift.", "Only the nearest neighbours are listed, so longer bonds may be left out.", "The remaining notes are on the crystal's structure and ground state.", "The gap in r²SCAN is typically 20 to 30% too narrow, by our tests."], "caution": "Some of these results are doubtful; see the notes after them.", "structure": {"cell": {"a": 9.558}, "sites": [["Ba", "8c", 0.1518, 0.1518, 0.1518], ["Sb", "12e", 0.1596, 0.5, 0], ["O", "2a", 0, 0, 0], ["O", "12d", 0.363, 0, 0], ["O", "24f", 0.0178, 0.2906, 0.6575]], "relaxed_in": "r²SCAN", "starting_structure": "a calculated one from the Alexandria database"}, "values": {"stable_charges": null, "transition_levels": null, "formation_energy_with_fermi_level_at_valence_band_top_eV": null, "formation_energy_with_fermi_level_in_mid_gap_eV": null}, "ground_state": {"method": "r²SCAN", "program": "our DFT code", "energy_above_hull_meV_per_atom": 0, "magnetic_order": "none"}, "notes_on_the_results": {"notes": ["Charges from +2 to −2 were calculated, in a supercell of 58 atoms whose images lie 9.6 Å apart. There, at one mean-value k-point, away from Γ, VASP relaxed 31 defect structures with PBEsol, and then, with r²SCAN, the best at each charge that the defect held. A relaxation stops, often at its first step in the second functional, once it is predicted to gain under 4 meV more in the first or 8 meV in the second, and that gain is counted. One that runs out of steps may have up to 50 meV left. The size correction (after Kumagai and Oba) uses a static permittivity of 10.2.", "The defect's levels aren't settled, since at a charge of +2 and 0 a run didn't finish or didn't settle.", "The study goes on without counting those runs of the defect, so none of the numbers below is settled. That leaves no calculated state at a charge of +2 and 0, though one there may be stable. It may lie far lower, so any formation energy below may be far too high, and any charge beyond those that were calculated is a guess. As the Fermi level rises through the gap, the defect's charge goes from +1 to −1, then −2. (+1/−1) isn't settled: at a charge of 0, a state that holds its hole may be missing. Whatever that state's energy, the charges +1 and −1 cross 0.40 eV above the valence-band top and 2.38 eV below the conduction-band bottom, so the acceptor level is at least that deep. The charge of +1 may not be stable at all, since the state at a charge of 0 may lie lower. (−1/−2) lies 2.03 eV above the valence-band top and 0.75 eV below the conduction-band bottom.", "At a charge of −2, its 7 nearest O (at first 2.51 to 2.88 Å away) move by up to 0.5 Å outwards. At a charge of −1, with one unpaired electron and 97% of the atoms' spin on one O, its 7 nearest O (at first 2.51 to 2.88 Å away) move by up to 0.3 Å outwards. At a charge of +1, with one unpaired electron and 95% of the atoms' spin on two O, one O atom nearby moves 2.1 Å, and then has 1 O at 1.32 Å.", "Formation energy, not settled: 3.48 eV with the Fermi level in mid-gap (4.08 eV at the valence-band top and 1.35 eV at the conduction-band bottom), under the conditions of growth that favour the defect most, with a chemical potential, counted from the element at 0 K, of −5.15 eV for Ba, in equilibrium with O₂ gas at 1000 K and 1 bar and solid BaSb₂O₆ from the Materials Project. Under the conditions that favour it least, it costs 1.16 eV more.", "At a charge of −2 the defect can capture a hole from the valence-band top, which frees 2.03 eV. Its luminescence isn't settled, since the run at a charge of −1 with the atoms held didn't finish.", "At a charge of +2 at least one starting structure didn't settle, or rearranged the whole cell, and is left out. At a charge of 0 or above, the vacancy's holes can bond the anions around it in many ways. So further starting structures brought those anions together, or moved one towards the empty site. The most promising new structures, if any, were also relaxed in r²SCAN, and count where it finds them clearly lower. A still lower one isn't ruled out."]}, "run_times": {"this_property": ["Our DFT code, HSE06 single point (29 atoms, 3×3×3 k-mesh): 52 s on 16 vCPUs (AMD EPYC).", "Our DFT code, r²SCAN single point with band energies (29 atoms, 4×4×4 k-mesh, bands at 4 k-points): 28 s on 4 vCPUs (AMD EPYC).", "Our DFT code, r²SCAN DFPT Γ-point phonons, permittivity and Born charges with their ground state (29 atoms, 32 k-points, further k-points of its own for the field's response): 2.2 min on 16 vCPUs (AMD EPYC).", "pydefect, finite-size charge corrections, 18 runs: 2 to 3 s each on 4 vCPUs (AMD EPYC), summing to 47 s.", "Its runs, timed or not, include those on the perfect crystal, and any on an element, but not those behind its hull of competing phases."]}}